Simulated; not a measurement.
{"formula": "Sc4HfRu5", "space_group": "P4/mmm", "property": "electric field gradients and quadrupole couplings", "method": {"name": "r²SCAN", "program": "dft", "known_error": "In our tests on 74 crystals, 83 quadrupole couplings of various elements lay typically 10% from the measured ones, and within 25% four times in five, though small ones can be far off."}, "notes": ["The gradients are for atoms at rest. Vzz is the tensor's principal value of largest size. A coupling is the size of eQVzz/h, for the isotope's tabulated quadrupole moment Q (Stone, IAEA, INDC(NDS)-0833, 2021). A site's number counts its element's sites in the structure's order.", "Spin–orbit coupling is left out, which can move the gradients at and beside Hf. In our tests it moved some heavy elements' by next to nothing, and Bi's in Bi₂Se₃ by over half."], "caution": "Some of these results are doubtful; see the notes after them.", "structure": {"cell": {"a": 3.201, "c": 15.998}, "sites": [["Sc", "2g", 0, 0, 0.2021], ["Sc", "2g", 0, 0, 0.4005], ["Hf", "1a", 0, 0, 0], ["Ru", "1d", 0.5, 0.5, 0.5], ["Ru", "2h", 0.5, 0.5, 0.0982], ["Ru", "2h", 0.5, 0.5, 0.2999]], "relaxed_in": "r²SCAN", "starting_structure": "a calculated one from the Alexandria database"}, "values": {"sites": {"Sc1": {"Vzz_1e21_V_per_m2": -0.11, "asymmetry": 0.0, "Vzz_axis": "along c", "isotope": "45Sc", "quadrupole_coupling_size_MHz": 0.602, "highest_NQR_line_MHz": 0.129}, "Sc2": {"Vzz_1e21_V_per_m2": 0.09, "asymmetry": 0.0, "Vzz_axis": "along c", "isotope": "45Sc", "quadrupole_coupling_size_MHz": 0.459, "highest_NQR_line_MHz": 0.098}, "Hf": {"Vzz_1e21_V_per_m2": 1.34, "asymmetry": 0.0, "isotope": "177Hf", "quadrupole_coupling_size_MHz": 109, "highest_NQR_line_MHz": 23.3}, "Ru1": {"Vzz_1e21_V_per_m2": -0.57, "asymmetry": 0.0, "isotope": "101Ru", "quadrupole_coupling_size_MHz": 6.39, "highest_NQR_line_MHz": 1.92}, "Ru2": {"Vzz_1e21_V_per_m2": 1.12, "asymmetry": 0.0, "isotope": "101Ru", "quadrupole_coupling_size_MHz": 12.4, "highest_NQR_line_MHz": 3.73}, "Ru3": {"Vzz_1e21_V_per_m2": -0.49, "asymmetry": 0.0, "isotope": "101Ru", "quadrupole_coupling_size_MHz": 5.5, "highest_NQR_line_MHz": 1.65}}}, "ground_state": {"method": "r²SCAN", "program": "dft", "energy_above_hull_meV_per_atom": 4, "magnetic_order": "none"}, "notes_on_the_results": {"notes": ["At Sc1, a coarser mesh of k-points changes the gradient by 9%.", "At Sc2, a coarser mesh of k-points changes the gradient by 10%.", "At Hf, Ru1, Ru2 and Ru3, a coarser mesh of k-points may change the gradient by up to a quarter, or by 0.04 × 10²¹ V/m² where it is small."]}, "run_times": {"this_property": ["r²SCAN single point with electric field gradients (10 atoms, 2,400 k-points): 20 s on 16 vCPUs (AMD EPYC).", "r²SCAN single point with electric field gradients (10 atoms, 1,176 k-points): 40 s on 4 vCPUs (AMD EPYC).", "Together these used 8.0 vCPU-minutes."]}}